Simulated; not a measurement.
{"formula": "LiF", "space_group": "Fm-3m", "property": "band gap under pressure", "method": {"name": "r²SCAN, from cells of slightly less and more volume with the shape and atoms relaxed, at 0 K", "program": "dft", "known_error": "In our tests of r²SCAN on nine mostly stiff crystals without moments, the gap's dE/d ln V was on average 1.0 eV from the measured one and its dE/dP 7 meV per GPa, though a soft crystal's error per GPa can be many times that."}, "notes": ["The remaining notes are on the crystal's structure and ground state.", "The gap of a halide in r²SCAN is typically 25 to 35% too narrow, by our tests."], "caution": "The crystal's structure or ground state is in some doubt; see the notes after the results.", "values": {"gap_slope_with_pressure_meV_per_GPa": 124, "gap_slope_with_log_volume_eV": -9.63, "least_direct_gap_slope_with_log_volume_eV": -9.63, "hydrostatic_bulk_modulus_GPa": 77.5}, "measured": ["The measured bulk modulus is 70.4 GPa, at 298 K, by ultrasonic pulse superposition, on a single crystal (Jones, thesis, 1976).", "Crystals usually soften as they warm, so a modulus that is measured at room temperature tends to lie below the true one at 0 K.", "Measured: bulk modulus 66.5 GPa (ultrasonic).", "Measured: bulk modulus 66.51 GPa (NaCl structure, ultrasonic).", "Measured: bulk modulus 69.8 GPa (rocksalt, low-temperature limit)."], "structure": {"cell": {"a": 3.99}, "sites": [["Li", "4a", 0, 0, 0], ["F", "4b", 0.5, 0.5, 0.5]], "relaxed_in": "r²SCAN", "starting_structure": "a measured one from the Crystallography Open Database"}, "ground_state": {"method": "r²SCAN", "program": "dft", "energy_above_hull_meV_per_atom": 0, "band_gap_eV": 10.33, "magnetic_order": "none"}, "notes_on_the_results": {"notes": ["With 2% less and more volume (steps of 0.02 in ln V), and the shape and atoms relaxed, the pressure changes by +1.62 and −1.48 GPa, which is a bulk modulus of 77.5 GPa.", "The r²SCAN gap changes by +195 meV when squeezed and by −190 meV when stretched, so dE/d ln V is −9.63 eV and dE/dP is 124.3 meV per GPa.", "The gap stays direct, so the least direct gap has nearly the same slope.", "The remaining notes are on the crystal's structure and ground state.", "Learned potentials relaxed some other structures of this formula and put them higher, and DFT didn't calculate them, so one may still be lower."]}, "run_times": {"this_property": ["r²SCAN relaxation in a fixed cell, 3 runs (2 atoms, 13×13×13 k-mesh, 1 step): 5 s each on 4 vCPUs (AMD EPYC), summing to 15 s.", "r²SCAN single point with band energies, 3 runs (2 atoms, 8×8×8 k-mesh, bands at 51 k-points): 5 s each on 4 vCPUs (AMD EPYC), summing to 15 s.", "Together these used 2.0 vCPU-minutes."]}}